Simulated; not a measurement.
{"formula": "KH7C3O3", "space_group": "C2/m", "property": "refractive index and optical absorption", "method": {"name": "r²SCAN+rVV10 by independent particles, moved to HSE06's gap, without excitons, local fields, phonons or spin–orbit coupling", "program": "dft", "known_error": "In our tests on 54 crystals with direct gaps over 1.2 eV, it missed the refractive index measured below the gap by 3% on average, while Abbe numbers were about a quarter too high, and absorption near the edge was often only half the measured."}, "notes": ["Local fields would lower the index and the absorption most for light polarised perpendicular to its layers. In our tests on four layered semiconductors, that index less the one within the layers was 0.2 to 0.6 too high, so a large birefringence may be half the real one, and a small one many times too small or of the wrong sign.", "The remaining notes are on the crystal's structure and ground state.", "The gap in r²SCAN+rVV10 is typically 20 to 30% too narrow, by our tests."], "structure": {"cell": {"a": 7.339, "b": 7.347, "c": 8.872, "beta": 92.93}, "sites": [["K", "4i", 0.213, 0, 0.4367], ["H", "4i", 0.3718, 0, 0.9247], ["H", "8j", 0.0129, 0.3215, 0.6821], ["H", "8j", 0.0893, 0.1648, 0.9035], ["H", "8j", 0.2249, 0.2107, 0.1624], ["C", "4i", 0.2988, 0, 0.8116], ["C", "8j", 0.1834, 0.1732, 0.8108], ["O", "4i", 0.4205, 0, 0.6956], ["O", "8j", 0.0863, 0.2022, 0.6709]], "relaxed_in": "r²SCAN+rVV10", "starting_structure": "a measured one from the Crystallography Open Database"}, "values": {"refractive_index_at_long_wavelengths": 1.59, "electronic_permittivity": 2.51, "refractive_index_at_589_nm": 1.6, "refractive_index_at_589_nm_by_polarisation": {"nearly perpendicular to the bc plane": 1.59, "along b": 1.59, "at 9° from c": 1.62}, "birefringence_at_long_wavelengths": 0.029, "birefringence_at_589_nm": 0.031, "abbe_number": 66, "onset_of_direct_absorption_at_1_per_μm_eV": 6.11, "onset_above_band_gap_eV": 0.59, "onset_of_direct_absorption_at_10_per_μm_eV": 6.67, "direct_absorption_at_589_nm_per_μm": 0, "efficiency_of_an_ideal_solar_cell_0.5_μm_thick_by_direct_absorption_percent": 0.0}, "ground_state": {"method": "r²SCAN+rVV10", "program": "dft", "energy_above_hull_meV_per_atom": 167, "magnetic_order": "none"}, "notes_on_the_results": {"notes": ["Every transition is moved up by 1.21 eV, which makes the least direct gap 6.06 eV, as in HSE06. The band gap in HSE06 is 5.52 eV, and without phonons nothing is absorbed between the two.", "The transition across r²SCAN+rVV10's least direct gap, at Γ, is weak: its Kane energy 2|p|²/m is 0.23 eV, as a mean over polarisations. The first transition at that point whose mean Kane energy is 1 eV or more lies 2.26 eV higher.", "Some polarisation reaches 1 per μm at 6.07 eV, and at 6.77 eV all of them do, a spread of 0.70 eV. The first polarisation lies at 41° from c and the last nearly perpendicular to the bc plane, 52° apart.", "Up to 13 eV, the mean ε₂, smoothed, has peaks of 0.59 at 6.9 eV, 1.2 at 8.1 eV and 2.4 at 11.9 eV.", "The onsets share the error of HSE06's gap. In our tests on crystals other than halides to which it gave 4 to 6 eV, HSE06 missed 14 measured band gaps by 0.4 eV on average, nearly always too narrow, and 28 edges of absorption by as much, either way."]}, "run_times": {"this_property": ["HSE06 single point with band energies (28 atoms, 30 k-points, bands at 4 k-points): 19 s on 16 vCPUs (AMD EPYC).", "r²SCAN+rVV10 single point with independent-particle optics, 2 runs (28 atoms, 72 k-points): 13 s (1 k-point for the optics, 44 empty bands) and 72 s (63 empty bands) on 16 vCPUs.", "Together these used 28 vCPU-minutes."]}}